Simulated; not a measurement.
{"formula": "C6H5K2NaO7", "space_group": "P-1", "property": "effective masses", "method": {"name": "r²SCAN+rVV10 without spin–orbit coupling or phonons, as the bare bands' conductivity masses, averaged over each edge's carriers at 300 K", "program": "The DFT code and BoltzTraP2 26.3.1", "known_error": "We have no test on bands as narrow as its holes', whose masses depend strongly on the functional, and whose real carriers often hop as small polarons, while in our tests the electrons' masses of 12 semiconductors were 8% off HSE06's."}, "notes": ["A carrier's mass is the harmonic mean over directions.", "The distance to the next band is the least at one k-point, among the states within 0.1 eV of the edge.", "Values are capped at 50 mₑ. A heavier mass is only rough, and the interpolation's noise can make it far too light.", "Coordinates of k are in the reciprocal axes of the conventional cell.", "The remaining notes are on the crystal's structure and ground state.", "The gap in r²SCAN+rVV10 is typically 20 to 30% too narrow, by our tests."], "structure": {"cell": {"a": 5.444, "b": 7.608, "c": 11.073, "alpha": 82.37, "beta": 88.73, "gamma": 83.83}, "sites": [["K", "2i", 0.2363, 0.4572, 0.1369], ["K", "2i", 0.2511, 0.635, 0.4129], ["Na", "2i", 0.2481, 0.1289, 0.4038], ["H", "2i", 0.0084, 0.8225, 0.8172], ["H", "2i", 0.0419, 0.1187, 0.8671], ["H", "2i", 0.2643, 0.0016, 0.9697], ["H", "2i", 0.2761, 0.7025, 0.8853], ["H", "2i", 0.3482, -0.0253, 0.192], ["C", "2i", 0.2041, 0.7845, 0.8023], ["C", "2i", 0.2392, 0.0775, 0.8785], ["C", "2i", 0.2374, 0.6733, 0.6962], ["C", "2i", 0.2709, 0.0563, 0.656], ["C", "2i", 0.3333, 0.9546, 0.7839], ["C", "2i", 0.3759, 0.2429, 0.8767], ["O", "2i", 0.0493, 0.0673, 0.6227], ["O", "2i", 0.0462, 0.6206, 0.6553], ["O", "2i", 0.2623, 0.3783, 0.9138], ["O", "2i", 0.3999, 0.7667, 0.1588], ["O", "2i", 0.4071, 0.0912, 0.2023], ["O", "2i", 0.4415, 0.1222, 0.5933], ["O", "2i", 0.452, 0.6426, 0.654]], "relaxed_in": "r²SCAN+rVV10", "starting_structure": "a measured one from the Crystallography Open Database"}, "values": {"electron_mass_mₑ": 2.3, "electron_masses_by_direction_mₑ": {"at 5° from b": 1.3, "at 20° from [101]": 2.6, "at 23° from [10−1]": 5.4}, "electron_density_of_states_mass_mₑ": 2.3, "effective_density_of_conduction_states_at_300_K_per_cm3": 8.6e+19, "conduction_bottom_at": "zone-boundary point k = (0, 0, 0.5)", "distance_to_the_next_conduction_band_eV": 0.12, "hole_mass_mₑ": 7.3, "hole_masses_by_direction_mₑ": {"at 19° from a": 3.5, "at 6° from [10−1]": 9.0, "normal to the ac plane": "over 50"}, "hole_density_of_states_mass_mₑ": 7.0, "effective_density_of_valence_states_at_300_K_per_cm3": 4.6e+20, "valence_top_at": "zone-boundary point k = (0.5, 0.5, 0.5)", "distance_to_the_next_valence_band_eV": 0.02}, "ground_state": {"method": "r²SCAN+rVV10", "program": "dft", "energy_above_hull_meV_per_atom": 104, "magnetic_order": "none"}, "notes_on_the_results": {"notes": ["Holes, whose edge lies at the zone-boundary point k = (0.5, 0.5, 0.5): 3.48 mₑ at 19° from a, 8.97 at 6° from [10−1] and 74 normal to the ac plane, with a harmonic mean of 7.28. Their density-of-states mass, with all bands and valleys, is 6.98 mₑ. At the edge's own wavevector, the next band lies 0.12 eV lower. Among the states within 0.1 eV of the edge, that vertical distance falls to about 0.02 eV."]}, "run_times": {"this_property": ["r²SCAN+rVV10 single point with band energies, 5 runs (42 atoms, 24 k-points): from 21 s (bands at 61 k-points) to 44 s (bands at 320 k-points) on 16 vCPUs (AMD EPYC), summing to 2.9 min.", "BoltzTraP2, band interpolation and Boltzmann transport (42 atoms, 11 bands, 509 irreducible k-points): 10 s on 4 vCPUs (AMD EPYC).", "Together these used 46 vCPU-minutes."]}}